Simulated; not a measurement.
{"step": "TaNF2* → TaNF* + F*", "face": "ε-TaN(10-11)", "about": "Part of a network of reactions for the thermal atomic layer deposition of TaN on itself. The slab was cut from the crystal at rev-vdW-DF2's lattice (a = 5.210, c = 2.913 Å), and is 9.2 Å thick, with its lowest 58% of atoms held and N outermost. In rev-vdW-DF2 it had the lowest surface energy of 12 endings with the film's own formula, of 4 low-index faces that aren't polar, each in its smallest cell. In rev-vdW-DF2's tests of this slab with Cl, CO and an adatom, a finer k-mesh than the energies' moved an energy of adsorption by up to 0.02 eV (0.7%), a wider cell (where the site was the same) by 0.006 eV (0.3%), and more held layers by 0.03 eV (1.1%), where the percentages are of those energies' mean size. Vibrations are taken on a rigid slab, so by the reduced mass the stretch of a bond to one of its N, other than H's, can be a quarter or more too low. The film is taken to be this form of the crystal, though it may grow in another, or be amorphous.", "method": "Plane-wave PAW DFT in our DFT code. rev-vdW-DF2 made the structures and vibrations, from starts that learned potentials proposed, and r²SCAN+rVV10, optB88-vdW and RPBE are single points on those structures. optB88-vdW is close kin to rev-vdW-DF2, so their agreement shows little, and RPBE has no dispersion, so it binds large fragments too weakly. A star marks what is adsorbed. Each fragment is alone in its cell on a clean face, where a film that grows is crowded and rough. Energies are electronic, with no zero-point energy unless they say so. The slab is Ta48N48, with its lowest 56 atoms held, in a cell of 1.12 nm² by 25 Å, with a dipole correction. Its k-mesh is 2×2 shifted for structures and 3×3 shifted for energies, which are extrapolated from a Gaussian smearing of 0.2 eV. Each energy had a search for lower electronic states. rev-vdW-DF2's also tested for a magnet, and the other methods have spin only where it found one. Wavenumbers are with the slab held still, so by the reduced mass the stretch of a bond to one of its atoms is too low, by up to about half where that atom is much the lighter. Reactants and products are each at their lowest found, and apart, from runs that aren't among those timed here. Atoms count as bonded within 1.22 times the sum of their covalent radii plus 0.1 Å, and hollows of different stacking aren't told apart.", "search": "The learned potential PET-MAD began 18 scans and 40 guesses with the bonds half made, and refined the lowest, which it also tried at 24 other places. Another learned potential climbed from 32 copies of the lowest tops. DFT tried 2 of the lowest paths, and a lower one may exist. Moves between sites and conformers are taken to be faster than the step. One calculator jumped between all these structures, which is the likely cause of any warning on its trajectory's energy.", "known_errors": ["Against 15 barriers of small molecules on Ru, Rh, Ir and NiAl, derived from measurements (three are those of functionals that match molecular beams, one of them RPBE), the mean absolute error was 0.41 eV (46% of the mean size) in rev-vdW-DF2, 0.50 (55%) in r²SCAN+rVV10, 0.35 (39%) in optB88-vdW and 0.16 (18%) in RPBE. On average rev-vdW-DF2 put the 7 from the gas 0.56 eV (77%) too low, the 5 splittings on the surface 0.29 eV (31%) too low and the 3 recombinations 0.28 eV (22%) too high. In rev-vdW-DF2, 29 differences between them of over 0.2 eV (0.87 on average) were 58% off, and 86% had the right sign. So rev-vdW-DF2 missed our pass mark (0.2 eV and 25%, with differences under 50% off and 85% right in sign). RPBE met it. Trends between faces are barely tested. No measured case had a halogen, a precursor or a large ligand, or was on Mo or a silicide.", "In all 26 whole reactions that were checked against tabulated enthalpies (of metal halides, carbonyls and RuO₄), all four methods put the way from the gaseous precursor to the film too far uphill, by a mean 1.6 to 1.9 eV a molecule (47% to 57% of the mean size). Their spread doesn't show this error, and how it's shared among the steps is unknown.", "A random 162 steps were searched again on PET-MAD alone, about three times as hard and from another seed. In rev-vdW-DF2 its top was over 0.1 eV lower (about 14% of a typical barrier) in 24, and that much higher in 11. Only 10 of the lower ones were converged saddles that lead to the products, and those were at most 0.5 eV lower.", "As a test of the program alone, VASP made r²SCAN+rVV10 single points on the same structures for 1099 steps of smaller fragments without spin. Its barriers differed from our DFT code's by a mean 0.004 eV (0.6% of their mean size), and by at most 0.03."], "outcome": "The top is a saddle that was converged on DFT's forces, with a negative curvature along its mode. DFT relaxations from its two sides gave the structures before and after it. Those could stop at 0.05 eV/Å, so either may be a shelf and no true minimum.", "top_above_the_reactants_eV": {"rev-vdW-DF2": 0.72, "r²SCAN+rVV10": 0.68, "optB88-vdW": 0.7, "RPBE": 0.57, "range": "0.15 eV, 22% of their mean size (0.04 eV without RPBE)"}, "reaction_energy_eV": {"rev-vdW-DF2": -0.1, "r²SCAN+rVV10": -0.1, "optB88-vdW": -0.12, "RPBE": -0.29, "range": "0.19 eV, 125% of their mean size (0.02 eV without RPBE)", "signs": "agree"}, "rates": {"about": "By transition-state theory, at kT/h over the highest in free energy of the top and the two sides, with no tunnelling, diffusion or count of equivalent paths. Where two fragments meet, a constant is per site, and is to be multiplied by both coverages. The adsorbate's atoms vibrate harmonically on a rigid slab, with imaginary modes and those under 50 cm⁻¹ raised to that, which understates the entropy of what is loosely bound.", "°C": [200, 300, 400], "forward": {"rev-vdW-DF2_zero_point_change_to_the_top_eV": -0.02, "rev-vdW-DF2_prefactor_over_the_top_at_300_°C_per_s": "6.8e+12", "log10_rate_constant_per_s": {"rev-vdW-DF2": [5.4, 6.7, 7.6], "r²SCAN+rVV10": [5.7, 7.0, 7.9], "optB88-vdW": [5.5, 6.8, 7.7], "RPBE": [6.9, 8.0, 8.7], "range": [1.5, 1.3, 1.1], "range_without_RPBE": [0.3, 0.3, 0.3]}}, "backward": {"rev-vdW-DF2_zero_point_change_to_the_top_eV": -0.01, "rev-vdW-DF2_prefactor_over_the_top_at_300_°C_per_s": "2.4e+12", "log10_rate_constant_per_s": {"rev-vdW-DF2": [3.8, 5.3, 6.4], "r²SCAN+rVV10": [4.2, 5.6, 6.6], "optB88-vdW": [3.8, 5.3, 6.3], "RPBE": [3.3, 4.9, 6.0], "range": [0.9, 0.7, 0.6], "range_without_RPBE": [0.4, 0.3, 0.3]}}}, "in_rev-vdW-DF2": {"apart": {"TaNF2*": "Ta to 2 N and 4 Ta; F to 1 Ta; N to 2 Ta", "TaNF*": "Ta to 2 N and 4 Ta; N to 2 Ta", "F*": "F to 1 Ta"}, "along_the_path": {"before": {"eV_against_the_top_on_the_structures_mesh": -0.51, "parting_Ta1–F3_Å": 2.05, "bonded": "Ta to 2 N and 4 Ta; F to 1 Ta; N to 2 Ta"}, "top": {"eV_against_the_top_on_the_structures_mesh": 0.0, "parting_Ta1–F3_Å": 3.03, "bonded": "Ta to 2 N and 4 Ta; F to 1 Ta; N to 2 Ta"}, "after": {"eV_against_the_top_on_the_structures_mesh": -0.76, "parting_Ta1–F3_Å": 5.32, "bonded": "Ta to 2 N and 4 Ta; F to 1 Ta; N to 2 Ta"}}, "at_the_top": {"bonds_to_the_slab_Å": {"Ta1–N(s)": [1.97, 2.08], "Ta1–Ta(s)": [2.87, 3.01, 3.02, 3.47], "F3–Ta(s)": [2.01], "N4–Ta(s)": [2.12, 2.24]}, "own_bonds_Å": {"Ta1–F2": 1.9, "Ta1–N4": 1.9}, "bader_charge_e": -0.58, "bader_charges_e": {"Ta1": 2.24, "F2": -0.68, "F3": -0.74, "N4": -1.4}, "work_function_eV": {"clean": 4.28, "with_it": 4.71}, "d_band_centre_of_the_bonded_atoms_when_clean_eV": 0.95, "largest_move_of_a_slab_atom_Å": 0.21, "wavenumbers_cm-1": "74i 78 94 130 144 180 199 320 450 479 634 683", "structure_Å": "Ta1 0.00 0.00 1.06; F2 -0.30 0.55 2.85; F3 1.24 2.76 0.96; N4 1.49 -1.14 0.78; Ta(s) -1.64 0.33 -1.27; Ta(s) 0.41 -2.36 -0.76; Ta(s) 0.26 2.93 -0.78; N(s) 0.44 0.88 -0.77; Ta(s) 2.59 0.14 -0.50; N(s) -1.22 -1.26 0.17"}}, "run_times": ["a search for a fragment's poses with the learned potential PET-MAD (100 atoms): 677 s on 16 vCPUs (Intel Xeon).", "a search for a step's saddles with the learned potential PET-MAD (100 atoms): 316 s on 16 vCPUs (Intel Xeon).", "rev-vdW-DF2 search for a saddle and its ends in our DFT code, with the learned potential PET-MAD choosing the steps, 3 runs (100 atoms): 321 to 2,404 s each on 16 vCPUs (AMD EPYC, Intel Xeon).", "rev-vdW-DF2 relaxation of a slab in our DFT code (96 atoms): 72 s on 16 vCPUs (AMD EPYC).", "rev-vdW-DF2 single point on a slab in our DFT code, with a search for lower electronic states, 3 runs (96 to 100 atoms): 51 to 1,028 s each on 16 vCPUs (AMD EPYC, Intel Xeon).", "r²SCAN+rVV10 single point on a slab in our DFT code, with a search for lower electronic states, 2 runs (96 to 100 atoms): 215 to 514 s each on 16 vCPUs (AMD EPYC, Intel Xeon).", "optB88-vdW single point on a slab in our DFT code, with a search for lower electronic states, 2 runs (96 to 100 atoms): 78 to 99 s each on 16 vCPUs (AMD EPYC).", "RPBE single point on a slab in our DFT code, with a search for lower electronic states, 2 runs (96 to 100 atoms): 144 to 153 s each on 16 vCPUs (Intel Xeon).", "searches for saddles and their ends with a learned potential, and not DFT (100 atoms): 22 s on one shared H100.", "rev-vdW-DF2 force constants of an adsorbate by finite differences in our DFT code (100 atoms): 795 s on 16 vCPUs (Intel Xeon)."]}